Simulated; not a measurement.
{"formula": "HfFe4Cu", "space_group": "F-43m", "property": "electric field gradients and quadrupole couplings", "method": {"name": "r²SCAN", "program": "dft", "known_error": "In our tests on 74 crystals, none a known magnet or with a U, 83 quadrupole couplings lay typically 10% from the measured ones, but small ones can be far off, and in four salts with nearly degenerate d orbitals Fe's Mössbauer splittings were mostly 1.6 to 3 times too large."}, "notes": ["The gradients are for atoms at rest. Vzz is the tensor's principal value of largest size.", "Spin–orbit coupling is left out, which can move the gradients at and beside Hf. In our tests it moved some heavy elements' by next to nothing, and Bi's in Bi₂Se₃ by over half.", "The gradients are those of the magnetic state, whose order, uneven filling of the orbitals or slight distortion can give a site a gradient or an asymmetry that the structure's symmetry forbids. Where it makes a site's atoms differ, the largest is given.", "The remaining notes are on the crystal's structure and ground state.", "r²SCAN puts the magnetic metals Cr, Fe and Co too low in energy beside many of their compounds, so one that has been made can seem unstable, most of all where that element is among its competing phases.", "r²SCAN can give a metal moments that are too large, or that the real one lacks, and can choose the wrong order."], "values": {"sites": {"Hf": {"Vzz_1e21_V_per_m2": 0.0}, "Fe": {"Vzz_1e21_V_per_m2": -6.99, "asymmetry": 0.0, "Vzz_axis": "along ⟨111⟩"}, "Cu": {"Vzz_1e21_V_per_m2": 0.0}}}, "structure": {"cell": {"a": 6.851}, "sites": [["Hf", "4a", 0, 0, 0], ["Fe", "16e", 0.6257, 0.6257, 0.6257], ["Cu", "4c", 0.25, 0.25, 0.25]], "relaxed_in": "r²SCAN", "starting_structure": "a calculated one from the Alexandria database"}, "ground_state": {"method": "r²SCAN", "program": "dft", "energy_above_hull_meV_per_atom": 133, "magnetic_order": "ferromagnetic"}, "notes_on_the_results": {"notes": ["Among the atoms of Fe, Vzz lies along 4 different directions.", "By Löwdin's projections, Fe's d orbitals hold 6.79 electrons, and dxy + dx²−y² − (dxz + dyz)/2 − dz² is −0.08, with z along the axis of Vzz. These counts move charge from anions to cations, so they compare only between sites with like neighbours, and to about 0.03 electron. A positive imbalance makes Vzz more positive, but uneven p orbitals, which aren't counted, often outweigh it."]}, "run_times": {"this_property": ["r²SCAN single point with electric field gradients (6 atoms, 17×17×17 k-mesh, spin-polarised): 49 s on 16 vCPUs (AMD EPYC).", "r²SCAN single point with electric field gradients (6 atoms, 13×13×13 k-mesh, spin-polarised): 2.1 min on 4 vCPUs (Intel Xeon).", "r²SCAN single point (6 atoms, 10×10×10 k-mesh, spin-polarised): 53 s on 4 vCPUs (AMD EPYC).", "Together these used 25 vCPU-minutes."]}}